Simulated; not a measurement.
{"step": "CCHCHC* → CHCHC* + C*", "covered_by": "O*, 10 in the cell, or 9.8 a nm²", "face": "Ru(0001)", "about": "Part of a network of reactions for the thermal atomic layer deposition of Ru on itself. The slab was cut from the crystal at rev-vdW-DF2's lattice (a = 2.711, c = 4.276 Å), and is 6.4 Å thick, with its lowest 50% of atoms held. In rev-vdW-DF2's tests of this slab with Cl, CO and an adatom, a finer k-mesh than the energies' moved an energy of adsorption by up to 0.01 eV (0.5%), a wider cell (where the site was the same) by 0.01 eV (0.6%), and more held layers by 0.07 eV (3.3%), where the percentages are of those energies' mean size.", "method": "Plane-wave PAW DFT in our DFT code. rev-vdW-DF2 made the structures and vibrations, from starts that learned potentials proposed, and r²SCAN+rVV10, optB88-vdW and RPBE are single points on those structures. optB88-vdW is close kin to rev-vdW-DF2, so their agreement shows little. RPBE has no dispersion, so it binds large fragments too weakly, to the slab and to each other. A star marks what is adsorbed. Energies are electronic, with no zero-point energy unless they say so. PET-MAD ran with D3 dispersion. The slab is Ru64, with its lowest 32 atoms held, in a cell of 1.02 nm² by 22.5 Å, with a dipole correction. Its k-mesh is 2×2 shifted for structures and 3×3 shifted for energies, which are extrapolated from a Gaussian smearing of 0.2 eV. Each energy had a search for lower electronic states. rev-vdW-DF2's also tested for a magnet, and the other methods have spin only where it found one. In a bond or a structure the slab's atoms are marked (s) and the layer's (l), and z is from the slab's highest atom under the layer alone. Atoms count as bonded within 1.22 times the sum of their covalent radii plus 0.1 Å, and hollows of different stacking aren't told apart. Wavenumbers are with the slab held still, so by the reduced mass the stretch of a bond to one of its atoms is too low, by up to about half where that atom is much the lighter. The layer is held still too, so the stretch of a heavy atom's bond to one of its light atoms can be several times too low. The layer's copies are spectators, and whatever the equation names is added to them. Every structure has that same count, which stay whole on the slab but are arranged anew, and its energy is taken against the layer alone, as its own search arranged it, which needn't be the lowest way. What is added can squeeze the spectators into the rest of a small cell, which can cost more than on a wide face at this coverage. Only a metal atom that is added, bare or in a complex, may bond to spectators, and not if one of its ligands is their like. Any other bond to one counts as another species, and so as another step. Whether such a layer would form, or last at a process's temperature, isn't tested here. Each reactant and product is at its lowest found, in a cell of its own with the whole layer.", "the_layer_alone_in_rev-vdW-DF2": {"copies_by_their_bonds": {"O to 3 Ru": 10}}, "search": "The learned potential PET-MAD began 18 scans and 40 guesses with the bonds half made, tried tops in 64 further arrangements of the spectators, and refined the lowest. DFT tried 3 of its lowest paths, and a lower one may exist. Moves between sites, of the spectators too, are taken to be faster than the step.", "known_errors": ["Against 15 barriers of small molecules on Ru, Rh, Ir and NiAl, derived from measurements (three are those of functionals that match molecular beams, one of them RPBE), the mean absolute error was 0.41 eV (46% of the mean size) in rev-vdW-DF2, 0.50 (55%) in r²SCAN+rVV10, 0.35 (39%) in optB88-vdW and 0.16 (18%) in RPBE. On average rev-vdW-DF2 put the 7 from the gas 0.56 eV (77%) too low, the 5 splittings on the surface 0.29 eV (31%) too low and the 3 recombinations 0.28 eV (22%) too high. In rev-vdW-DF2, 29 differences between them of over 0.2 eV (0.87 on average) were 58% off, and 86% had the right sign. So rev-vdW-DF2 missed our pass mark (0.2 eV and 25%, with differences under 50% off and 85% right in sign). RPBE met it. Trends between faces are barely tested. No measured case had a halogen, a precursor or a large ligand, or was on Mo or a silicide.", "That check is of clean faces. Among spectators only two values were checked, water's binding among O on Ru and CO's barrier to burning among O on Rh (with 0.44 of a layer, against the measured 0.5), and the mean absolute error was 0.18 eV (20% of the mean size) in rev-vdW-DF2, 0.33 (37%) in r²SCAN+rVV10, 0.18 (21%) in optB88-vdW and 0.27 (30%) in RPBE. These are too few for a pass.", "A lower arrangement may exist. A fragment that is no step's reactant has seldom had such a start.", "Of 161 random states and tops on covered faces, a search twice as long from another seed found one lower by over 0.1 eV for 29 (18%), by 1.12 eV at most, and only a higher one for 25. It found one for 1 of the 2 that had none.", "In 14 random cases with no spin in the narrower cells, VASP's r²SCAN+rVV10 gave the saddles' heights over their two ends within 0.008 eV of this program's on average (1.0% of their mean size), and 0.04 eV at worst."], "outcome": "The top is a saddle that was converged on DFT's forces, with a negative curvature along its mode. DFT relaxations from its two sides gave the structures before and after it. Those could stop at 0.05 eV/Å, so either may be a shelf and no true minimum.", "top_above_the_reactants_eV": {"covered": {"rev-vdW-DF2": 2.26, "r²SCAN+rVV10": 2.15, "optB88-vdW": 2.38, "RPBE": 2.59, "range": "0.44 eV, 19% of their mean size (0.23 eV without RPBE)"}, "clean": {"rev-vdW-DF2": 1.3, "r²SCAN+rVV10": 1.3, "optB88-vdW": 1.33, "RPBE": 1.35}}, "top_above_the_products_eV": {"covered": {"rev-vdW-DF2": 0.87, "r²SCAN+rVV10": 0.98, "optB88-vdW": 0.89, "RPBE": 0.99, "range": "0.12 eV, 13% of their mean size (0.11 eV without RPBE)"}, "clean": {"rev-vdW-DF2": 1.02, "r²SCAN+rVV10": 1.16, "optB88-vdW": 1.04, "RPBE": 1.01}}, "reaction_energy_eV": {"covered": {"rev-vdW-DF2": 1.39, "r²SCAN+rVV10": 1.17, "optB88-vdW": 1.49, "RPBE": 1.59, "range": "0.42 eV, 30% of their mean size (0.32 eV without RPBE)", "signs": "agree"}, "clean": {"rev-vdW-DF2": 0.28, "r²SCAN+rVV10": 0.14, "optB88-vdW": 0.3, "RPBE": 0.34}}, "rise_of_the_top_from_the_clean_face_eV": {"rev-vdW-DF2": 2.47, "r²SCAN+rVV10": 2.49, "optB88-vdW": 2.5, "RPBE": 2.78, "range": "0.31 eV, 12% of their mean size (0.03 eV without RPBE)", "signs": "agree"}, "rates": {"about": "By transition-state theory, at kT/h over the highest in free energy of the top and the two sides, with no tunnelling, diffusion or count of equivalent paths. Where two fragments meet, a constant is per site, and is to be multiplied by both coverages. The adsorbate's atoms vibrate harmonically on a rigid slab, with imaginary modes and those under 50 cm⁻¹ raised to that, which understates the entropy of what is loosely bound. They leave out the layer's own vibrations and the entropy of its arrangements.", "°C": [200, 300, 400], "forward": {"rev-vdW-DF2_zero_point_change_to_the_top_eV": -0.06, "rev-vdW-DF2_prefactor_over_the_top_at_300_°C_per_s": "4.0e+12", "log10_rate_constant_per_s": {"rev-vdW-DF2": [-10.9, -6.8, -3.9], "r²SCAN+rVV10": [-9.8, -5.9, -3.1], "optB88-vdW": [-12.2, -7.8, -4.8], "RPBE": [-14.4, -9.7, -6.3], "range": [4.6, 3.8, 3.2], "range_without_RPBE": [2.4, 1.9, 1.7]}}, "backward": {"rev-vdW-DF2_zero_point_change_to_the_top_eV": -0.01, "rev-vdW-DF2_prefactor_over_the_top_at_300_°C_per_s": "5.4e+12", "log10_rate_constant_per_s": {"rev-vdW-DF2": [3.5, 5.1, 6.3], "r²SCAN+rVV10": [2.3, 4.2, 5.5], "optB88-vdW": [3.3, 4.9, 6.1], "RPBE": [2.2, 4.1, 5.4], "range": [1.3, 1.0, 0.9], "range_without_RPBE": [1.2, 0.9, 0.8]}}}, "in_rev-vdW-DF2": {"apart": {"CCHCHC*": "C to 3 Ru (×2)", "C*": "C to 3 Ru", "CHCHC*": "C to 3 Ru; C to 1 Ru; C to 2 Ru"}, "along_the_path": {"before": {"eV_against_the_top_on_the_structures_mesh": -1.82, "parting_C4–C6_Å": 1.42, "bonded": "C to 3 Ru (×2); C to 1 Ru (×2)"}, "top": {"eV_against_the_top_on_the_structures_mesh": 0.0, "parting_C4–C6_Å": 2.13, "bonded": "C to 3 Ru (×2); C to 1 Ru; C to 2 Ru"}, "after": {"eV_against_the_top_on_the_structures_mesh": -0.25, "parting_C4–C6_Å": 2.62, "bonded": "C to 3 Ru (×2); C to 1 Ru; C to 2 Ru"}}, "at_the_top": {"bonds_to_the_slab_Å": {"C1–Ru(s)": [1.96, 2.0, 2.05], "C2–Ru(s)": [2.27], "C4–Ru(s)": [2.1, 2.44], "C6–Ru(s)": [1.95, 1.97, 1.98]}, "own_bonds_Å": {"C1–C2": 1.42, "C2–H3": 1.09, "C2–C4": 1.41, "C4–H5": 1.1}, "bader_charge_e": -0.83, "bader_charges_e": {"C1": -0.41, "C2": -0.04, "H3": 0.11, "C4": -0.17, "H5": 0.12, "C6": -0.43}, "work_function_eV": {"the_layer_alone": 6.38, "with_it": 5.82}, "wavenumbers_cm-1": "382i 291 305 441 467 531 538 544 595 723 781 881 1057 1146 1236 1330 3037 3059", "to_the_nearest_spectators_Å": ["C1–O(l) 2.66", "C6–O(l) 2.69", "C4–O(l) 2.71"], "structure_Å": "C1 0.00 0.00 1.14; C2 0.32 1.01 2.08; H3 -0.34 1.30 2.91; C4 1.54 1.67 1.83; H5 1.92 2.42 2.53; C6 2.68 -0.02 1.18; Ru(s) -1.36 -0.75 -0.04; Ru(s) 0.01 1.65 -0.07; Ru(s) 1.36 -0.81 -0.07; Ru(s) 2.68 1.60 0.06; Ru(s) 4.05 -0.78 0.02; O(l) -2.66 0.06 1.22; O(l) 1.37 -2.37 1.19; O(l) 4.08 2.42 1.23"}}, "run_times": ["a search for a fragment's layers with the learned potential PET-MAD (82 atoms): 707 s on 16 vCPUs (AMD EPYC).", "anneals by molecular dynamics, and relaxations with a learned potential, and not DFT (74 atoms): 107 s on one shared H100.", "relaxations with a learned potential, and not DFT (74 atoms): 1 s on one shared H100.", "rev-vdW-DF2 relaxation of a slab in our DFT code, 4 runs (74 atoms): 36 to 42 s each on 16 vCPUs (AMD EPYC).", "rev-vdW-DF2 single point on a slab in our DFT code, with a search for lower electronic states, 3 runs (74 to 80 atoms): 18 to 404 s each on 16 vCPUs (AMD EPYC, Intel Xeon).", "a search for a fragment's poses with the learned potential PET-MAD (70 atoms): 172 s on 16 vCPUs (AMD EPYC).", "a search for a step's saddles with the learned potential PET-MAD, 2 runs (70 to 80 atoms): 769 to 847 s each on 16 vCPUs (AMD EPYC).", "a search for a fragment's poses among spectators with the learned potential PET-MAD (80 atoms): 245 s on 16 vCPUs (AMD EPYC).", "rev-vdW-DF2 search for a saddle and its ends in our DFT code, with the learned potential PET-MAD choosing the steps (80 atoms): 788 s on 16 vCPUs (AMD EPYC).", "r²SCAN+rVV10 single point on a slab in our DFT code, with a search for lower electronic states, 2 runs (74 to 80 atoms): 125 to 273 s each on 16 vCPUs (AMD EPYC, Intel Xeon).", "optB88-vdW single point on a slab in our DFT code, with a search for lower electronic states, 2 runs (74 to 80 atoms): 40 to 73 s each on 16 vCPUs (AMD EPYC, Intel Xeon).", "RPBE single point on a slab in our DFT code, with a search for lower electronic states, 2 runs (74 to 80 atoms): 33 to 42 s each on 16 vCPUs (AMD EPYC).", "rev-vdW-DF2 force constants of an adsorbate by finite differences in our DFT code (80 atoms): 706 s on 16 vCPUs (AMD EPYC)."]}